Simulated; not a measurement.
{"formula": "HfTi5Al3", "space_group": "P6_3/mcm", "property": "relaxed structure and formation energy", "method": {"name": "r²SCAN", "program": "dft", "known_error": "On alloys and other crystals with few anions or none in our tests, it missed measured formation enthalpies by 0.05 eV per atom and volumes by 1.5% on average. Its competing phases and elements may have used any of our builds. Put on one zero, their energies agreed within 0.13 meV per atom in nine of ten, but about one magnetic run in fifty ended in another state."}, "notes": ["A learned potential took the relaxation's first steps, and DFT finished it. No distortion of lower symmetry was looked for, except any that an order of spins or orbitals brings, so the crystal may be unstable against one.", "The values with spin–orbit coupling rest on a further run, with no atom moved and the spins started along c. All the others leave it out.", "The hull is built from a list of measured and predicted phases of these elements, in the same method. Most of those were relaxed by a learned potential and then loosely by DFT, which in a few left the potential's cell as it was.", "In our tests the cohesive energies of 22 transition metals missed by 0.4 eV per atom on average, and a compound carries its elements' errors in proportion.", "The states at the Fermi level are averaged over about 0.1 eV.", "A label such as Ti1 counts that element's sites, in the structure's order.", "The formation energy is relative to hcp Hf, ω-Ti (lower in r²SCAN than its usual form) and fcc Al.", "Our list of phases has no other structure of this formula, so none was compared."], "caution": "Some of these results are doubtful; see the notes after them.", "structure": {"cell": {"a": 7.942, "c": 5.635}, "sites": [["Hf", "2b", 0, 0, 0], ["Ti", "4d", "1/3", "2/3", 0], ["Ti", "6g", 0.3385, 0, 0.25], ["Al", "6g", 0.6666, 0, 0.25]], "relaxed_in": "r²SCAN", "before_relaxation": {"source": "a calculated one from the Alexandria database", "space_group": "P6_3/mcm", "cell": {"a": 7.957, "c": 5.622}, "sites": [["Hf", "2b", 0, 0, 0], ["Ti", "4d", "1/3", "2/3", 0], ["Ti", "6g", 0.3365, 0, 0.25], ["Al", "6g", 0.6643, 0, 0.25]]}}, "values": {"formation_energy_eV_per_atom": -0.331, "energy_above_hull_meV_per_atom": 35, "cohesive_energy_eV_per_atom": 4.84, "band_gap_eV": 0.0, "states_at_fermi_level_per_eV_per_atom": 1.0, "unenhanced_sommerfeld_coefficient_mJ_per_K2_per_mol_of_atoms": 2.36, "density_g_per_cm3": 5.38, "volume_Å3_per_atom": 17.1, "magnetic_order": "antiferromagnetic", "kind_of_order_is_decided_in_this_method": true, "net_moment_μB_per_formula_unit": 0.0, "formation_energy_with_spin_orbit_eV_per_atom": -0.332, "band_gap_with_spin_orbit_eV": 0.0, "states_at_fermi_level_with_spin_orbit_per_eV_per_atom": 1.0, "dimensions_of_bonding": 3, "is_polar": false, "nearest_neighbours_Å": {"Ti–Al": 2.61, "Hf–Hf": 2.82, "Ti–Ti": 2.82}, "neighbours": {"Hf": "2 Hf at 2.82 Å, 6 Al at 3.00 Å and 6 Ti at 3.03 Å", "Ti1": "8 Ti (2 at 2.82 and 6 at 2.98 Å) and 6 Al at 3.00 Å", "Ti2": "5 Al (1 at 2.61, 2 at 2.67 and 2 at 2.82 Å), 4 Ti at 2.98 Å and 2 Hf at 3.03 Å", "Al": "9 Ti at 2.61 to 3.00 Å and 2 Hf at 3.00 Å"}, "shortest_distances_of_other_pairs_Å": {"Al–Al": 3.87}, "lowest_mixture_of_other_formulas": [{"formula": "Ti3Al", "space_group": "P6_3/mmc", "share_of_atoms": 0.556, "formation_energy_eV_per_atom": -0.296, "structure_is_from": "the Materials Project"}, {"formula": "Hf2Ti2Al3", "space_group": "P6/mmm", "share_of_atoms": 0.389, "formation_energy_eV_per_atom": -0.457, "structure_is_by_analogy": true}, {"formula": "TiAl", "space_group": "P4/mmm", "share_of_atoms": 0.056, "formation_energy_eV_per_atom": -0.444, "structure_is_from": "the Materials Project"}], "energy_above_that_mixture_meV_per_atom": 35}, "notes_on_the_results": {"notes": ["DFT often gives a metal weak moments that the real one lacks, so this one's may not be real."]}, "run_times": {"relaxation_and_ground_state": ["The learned potential PET-MAD, first guess at the structure, which DFT may not use (18 atoms): 13 s on 4 vCPUs (AMD EPYC).", "r²SCAN single point, 4 runs (18 atoms): from 13 s (175 k-points, light settings) to 24 s (36 k-points, spin-polarised) on 4 vCPUs (AMD EPYC), summing to 75 s.", "r²SCAN single point, 11 runs: from 10 s to 65 s (both of those: 18 atoms, 175 k-points, spin-polarised, light settings) on 16 vCPUs (AMD EPYC), summing to 4.3 min.", "r²SCAN relaxation, 5 runs (18 atoms, spin-polarised, 5 steps): from 24 s (175 k-points) to 55 s (441 k-points) on 16 vCPUs (AMD EPYC), summing to 2.6 min.", "r²SCAN single point with band energies (18 atoms, 441 k-points, bands at 96 k-points, spin-polarised): 56 s on 16 vCPUs (AMD EPYC).", "r²SCAN single point with density of states (18 atoms, 80 k-points, 640-point k-mesh for the density of states, spin-polarised): 25 s on 16 vCPUs (AMD EPYC).", "r²SCAN+SOC single point with density of states (18 atoms, 80 k-points, 640-point k-mesh for the density of states): 65 s on 16 vCPUs (AMD EPYC).", "Together these used 2.6 vCPU-hours."]}}